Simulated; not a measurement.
{"formula": "Ni4GaSb12", "space_group": "Im-3", "property": "relaxed structure and formation energy", "method": {"name": "r²SCAN", "program": "dft", "known_error": "On compounds other than oxides and halides in our tests, it missed measured formation enthalpies by 0.06 eV per atom and volumes by 1.6% on average. Its competing phases and elements may have used any of our builds. Put on one zero, their energies agreed within 0.13 meV per atom in nine of ten, but about one magnetic run in fifty ended in another state."}, "notes": ["A learned potential took the relaxation's first steps, and DFT finished it. No distortion of lower symmetry was looked for, except any that an order of spins or orbitals brings, so the crystal may be unstable against one.", "The values with spin–orbit coupling rest on a further run, with no atom moved. All the others leave it out.", "The hull is built from a list of measured and predicted phases of these elements, in the same method. Most of those were relaxed by a learned potential and then loosely by DFT, which in a few left the potential's cell as it was.", "In our tests the cohesive energies of 22 transition metals missed by 0.4 eV per atom on average, and a compound carries its elements' errors in proportion.", "The states at the Fermi level are averaged over about 0.1 eV.", "Our list of phases has no other structure of this formula, so none was compared."], "values": {"formation_energy_eV_per_atom": -0.081, "energy_above_hull_meV_per_atom": 83, "cohesive_energy_eV_per_atom": 3.14, "band_gap_eV": 0.0, "states_at_fermi_level_per_eV_per_atom": 0.55, "unenhanced_sommerfeld_coefficient_mJ_per_K2_per_mol_of_atoms": 1.29, "density_g_per_cm3": 7.47, "volume_Å3_per_atom": 23.07, "magnetic_order": "none", "formation_energy_with_spin_orbit_eV_per_atom": -0.077, "band_gap_with_spin_orbit_eV": 0.0, "states_at_fermi_level_with_spin_orbit_per_eV_per_atom": 0.55, "dimensions_of_bonding": 3, "is_polar": false, "nearest_neighbours_Å": {"Ni–Sb": 2.58, "Ga–Sb": 3.42}, "neighbours": {"Ni": "6 Sb at 2.58 Å [octahedron, angles 85 to 95°]", "Ga": "12 Sb at 3.42 Å [distorted icosahedron]", "Sb": "2 Ni at 2.58 Å (127° apart), 2 Sb at 2.92 and 3.03 Å and 1 Ga at 3.42 Å"}, "shortest_distances_of_other_pairs_Å": {"Ni–Ga": 3.99}, "lowest_mixture_of_other_formulas": [{"formula": "NiSb2", "space_group": "Pnnm", "share_of_atoms": 0.706, "formation_energy_eV_per_atom": -0.193, "structure_is_from": "the Materials Project"}, {"formula": "Sb", "share_of_atoms": 0.176}, {"formula": "GaSb", "space_group": "F-43m", "share_of_atoms": 0.118, "formation_energy_eV_per_atom": -0.235, "structure_is_from": "the Materials Project"}], "energy_above_that_mixture_meV_per_atom": 83}, "structure": {"cell": {"a": 9.223}, "sites": [["Ni", "8c", 0.25, 0.25, 0.25], ["Ga", "2a", 0, 0, 0], ["Sb", "24g", 0, 0.1584, 0.3358]], "relaxed_in": "r²SCAN", "before_relaxation": {"source": "a guess, made by putting other elements into a known structure and scaling its cell", "space_group": "Im-3", "cell": {"a": 9.274}, "sites": [["Ni", "8c", 0.25, 0.25, 0.25], ["Ga", "2a", 0, 0, 0], ["Sb", "24g", 0, 0.1596, 0.3363]]}}, "notes_on_the_results": {"notes": ["The formation energy is relative to ferromagnetic fcc Ni, α-Ga and rhombohedral Sb.", "No lower state came from starting with parallel or opposed spins."]}, "run_times": {"relaxation_and_ground_state": ["The learned potential PET-OMat, first guess at the structure, which DFT may not use (17 atoms): 8 s on 4 vCPUs (Intel Xeon).", "r²SCAN single point, 6 runs (17 atoms): from 6 s (5×5×5 k-mesh, light settings) to 24 s (5×5×5 k-mesh, spin-polarised, light settings) on 4 vCPUs, summing to 1.7 min.", "r²SCAN single point, 3 runs (spin-polarised, light settings): from 27 s to 36 s (both of those: 34 atoms, 54 k-points) on 16 vCPUs (Intel Xeon), summing to 99 s.", "r²SCAN relaxation, 2 runs (17 atoms): 13 s (5×5×5 k-mesh, 5 steps) and 15 s (256 k-points, 3 steps) on 16 vCPUs (Intel Xeon).", "r²SCAN single point with band energies (17 atoms, 5×5×5 k-mesh, bands at 43 k-points): 10 s on 16 vCPUs (Intel Xeon).", "r²SCAN single point with density of states (17 atoms, 4×4×4 k-mesh, 8×8×8 k-mesh for the density of states): 12 s on 16 vCPUs (Intel Xeon).", "r²SCAN+SOC single point with density of states (17 atoms, 4×4×4 k-mesh, 8×8×8 k-mesh for the density of states): 48 s on 16 vCPUs (Intel Xeon).", "Together these used 60 vCPU-minutes."]}}